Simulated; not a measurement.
{"material": "amorphous SiO₂/largely crystalline HfO₂ with an oxide layer of 50% Mo and 50% Ta", "family": "dipole layers between amorphous silica and largely crystalline hafnia", "design": {"dopant": "Mo", "codopant": "Ta", "share": 50}, "added_cations_1e14_per_cm2": {"Mo": 3.63, "Ta": 3.63}, "method": "Learned potentials made this structure. NEP89 quenched the two films, and PET-MAD relaxed them, and then, with every mass set to 25 u, melted the middle of the stack at 5000 K, held it at 3200 K for 4.5 ps, cooled it to 1400 K in 9 ps and then to 100 K, and relaxed it. r²SCAN at 500 eV (PAW, Γ point, dipole correction) then relaxed it for up to 12 steps, towards 0.12 eV/Å. Atoms tagged 0 stayed where the potentials put them, and those tagged 2 moved as one body. The undoped stacks' and crystalline oxides' values were calculated beforehand in the DFT code, with the same PAW files. A threshold shift is the vacuum step of a blank, which is the same stack with a layer of HfO₂, less this stack's.", "check_against_measurements": "This method missed its check: for six elements, differences between mean shifts were 0.32 V off, where 0.25 was allowed and predicting no change gives 0.44. That supports a large change's direction, and not its size. The other quantities are unchecked. No measured shift was compared for Mo.", "limits": "There is no silicon channel, gate metal or fixed charge, and the layer was put at the interface by hand. The potentials have no explicit long-range electrostatics. PET-MAD's energies favour large dipoles more than r²SCAN's do, so it probably exaggerates differences between layers. The slab's free faces can set its gap. The melt's height is fixed by an assumed volume for each oxide, which the added thickness mostly repeats.", "note": "This is one small glass. Its step scatters from glass to glass by 0.6 to 1.2 V, depending on the layer, so only the mean of many is a prediction. A state's shares are as the DFT code divides it among the atoms, and another division would give other shares.", "zero_of_the_shifts": "The blank only adds HfO₂ to HfO₂, which should shift nothing, yet its vacuum step lies 0.26 ± 0.05 V from that of the stack with no layer, for an unknown cause. So the zero of these shifts is unsure by about that much, and those from the blank were mostly more negative than the measured ones.", "threshold_shift_of_all_cells_V": {"mean": -0.344, "standard_error": 0.074, "cells": 125, "mean_from_the_stack_with_no_layer": -0.078}, "r2SCAN": {"vacuum_step_hafnia_less_silica_eV": -3.485, "slab_gap_eV": 0.453, "highest_filled_state_shares": {"Si": 0.06, "O": 0.93, "Hf": 0.0, "Mo": 0.01, "Ta": 0.0}, "lowest_empty_state_shares": {"Si": 0.01, "O": 0.35, "Hf": 0.02, "Mo": 0.56, "Ta": 0.05}, "threshold_shift_V": 1.343, "largest_force_left_eV_per_angstrom": 0.054, "dopants": {"Mo": {"effective_coordination_number": 4.1, "oxygen_bond_angstrom": 1.797, "share_of_its_oxygens_on_Si": 0.39, "share_of_its_oxygens_on_Hf": 0.33}, "Ta": {"effective_coordination_number": 5.94, "oxygen_bond_angstrom": 1.995, "share_of_its_oxygens_on_Si": 0.09, "share_of_its_oxygens_on_Hf": 0.77}}, "Si_O_Si_bridges": 43, "oxygens_on_one_Si": 10, "O_O_bonds": 0}, "structure_from_the_learned_potentials": {"cell_angstrom": [10.5, 10.5, 30.0], "elements": "Si Si O O O Si O Si Si O O Si O O Si O O O O O O Si O O Si Si Si Si O O O Si O O O O Si O Si O O O O O Si O O O Si O O Si O Si O O Si O O O Si O Si O O O O O Si O Si O Hf O Hf O O O O O O O O O Hf Hf Hf Hf O O O O O O O Hf Hf Hf O O O O O Hf Hf O O O O Hf O Hf O O O Hf O Hf Hf O Hf O O Hf O O O O Hf Hf Hf O Hf O O O O O Hf O Hf O O O O O O Mo O Mo O O Ta O O O Ta O O Ta Mo O O O Ta O O O Mo O O O O O", "tags": "110100111011100001001011010000100110001000000011011111000101111100111011111111111121212121222112112221222221222212122122121212212121112121111222111111111111111111111111111111", "positions_angstrom": [[9.373, 5.661, 11.515], [6.649, 9.242, 9.363], [6.332, 1.3, 5.079], [3.867, 5.872, 10.163], [5.314, 8.679, 8.286], [4.929, 1.329, 5.933], [3.854, 3.084, 10.209], [7.237, 5.204, 9.558], [0.355, 9.806, 12.461], [9.841, 3.925, 6.806], [5.964, 4.387, 10.035], [8.958, 6.529, 14.425], [1.592, 3.18, 11.29], [1.359, 10.039, 5.326], [8.41, 9.022, 7.273], [3.289, 8.158, 5.506], [5.456, 6.79, 6.302], [3.538, 10.392, 9.778], [3.045, 9.826, 7.518], [9.927, 9.384, 6.844], [2.041, 7.69, 10.172], [8.284, 3.799, 7.268], [10.485, 0.08, 13.896], [2.737, 0.461, 16.817], [10.483, 0.13, 5.971], [3.148, 5.604, 13.016], [7.74, 1.018, 5.853], [6.879, 6.454, 6.997], [4.402, 2.863, 6.013], [0.426, 1.409, 6.841], [1.426, 0.03, 11.503], [3.821, 6.833, 6.285], [3.861, 0.31, 5.242], [6.911, 8.561, 10.9], [7.889, 5.809, 10.904], [8.003, 7.577, 6.668], [0.567, 2.962, 7.232], [3.082, 6.84, 7.763], [3.143, 2.917, 11.636], [7.867, 2.301, 6.84], [8.279, 9.181, 8.865], [9.19, 0.723, 5.1], [6.716, 6.516, 8.616], [3.444, 5.372, 5.658], [4.472, 10.071, 8.292], [1.948, 3.514, 6.658], [1.062, 8.354, 12.712], [3.749, 9.357, 12.244], [2.856, 9.693, 5.888], [3.873, 8.746, 14.848], [5.976, 0.127, 9.586], [2.63, 6.457, 9.265], [3.46, 1.421, 12.108], [4.433, 8.384, 13.312], [8.104, 3.951, 8.859], [0.556, 2.949, 8.85], [3.469, 4.04, 6.608], [9.414, 5.649, 13.142], [7.447, 10.14, 6.635], [6.32, 4.534, 17.333], [4.438, 4.444, 9.635], [7.834, 5.455, 15.092], [0.825, 3.939, 10.08], [9.968, 4.335, 10.861], [3.98, 4.497, 8.113], [5.157, 0.792, 7.466], [1.504, 5.26, 9.371], [1.817, 5.945, 12.172], [3.09, 0.025, 11.294], [7.414, 4.981, 6.572], [1.192, 7.281, 11.5], [10.196, 6.945, 11.004], [6.099, 3.807, 19.428], [2.385, 5.226, 21.028], [7.601, 1.187, 20.734], [7.715, 7.847, 19.318], [9.257, 10.467, 20.813], [5.661, 2.062, 18.074], [7.831, 2.515, 19.26], [9.684, 8.965, 17.432], [3.406, 2.104, 19.193], [5.83, 2.517, 21.079], [2.389, 9.512, 24.912], [5.962, 7.762, 21.257], [2.386, 2.827, 23.387], [2.455, 8.982, 19.582], [5.886, 8.076, 23.393], [0.64, 6.381, 20.781], [4.137, 6.673, 22.907], [8.198, 10.358, 15.773], [9.388, 9.508, 24.917], [7.636, 9.195, 23.1], [2.386, 1.451, 24.859], [9.501, 7.874, 21.1], [10.499, 1.091, 16.531], [4.139, 0.162, 24.484], [4.209, 6.221, 20.828], [6.758, 0.632, 17.046], [2.387, 6.702, 24.862], [0.637, 9.195, 23.097], [0.64, 6.674, 22.906], [2.541, 8.458, 17.501], [0.637, 3.945, 23.094], [5.887, 2.828, 23.387], [7.638, 0.161, 24.485], [2.385, 4.26, 24.914], [7.635, 6.675, 22.906], [2.363, 2.589, 21.289], [4.136, 1.424, 22.903], [7.637, 5.411, 24.486], [0.639, 1.423, 22.901], [9.387, 2.827, 23.387], [9.369, 2.5, 21.284], [5.888, 4.256, 24.916], [5.931, 10.47, 20.89], [4.137, 5.411, 24.488], [7.638, 1.423, 22.902], [7.68, 6.419, 20.82], [0.638, 5.411, 24.485], [9.388, 6.698, 24.86], [0.628, 1.056, 20.816], [4.137, 3.946, 23.099], [2.319, 3.569, 17.631], [9.387, 8.077, 23.391], [2.272, 7.766, 21.184], [4.14, 9.198, 23.096], [9.387, 1.447, 24.856], [5.042, 0.668, 16.006], [2.388, 8.078, 23.39], [5.858, 8.932, 19.526], [0.638, 0.162, 24.483], [5.96, 5.238, 20.999], [4.115, 1.072, 20.771], [7.632, 10.328, 18.876], [5.886, 9.505, 24.921], [4.229, 7.594, 19.403], [9.388, 4.258, 24.914], [2.414, 10.496, 21.074], [3.816, 2.087, 17.148], [0.622, 2.452, 19.409], [9.45, 3.804, 19.65], [5.888, 1.446, 24.854], [7.638, 3.946, 23.097], [5.884, 6.697, 24.862], [6.032, 8.513, 13.423], [2.727, 5.622, 14.591], [7.26, 0.209, 12.816], [7.592, 9.108, 12.506], [4.103, 10.111, 19.218], [10.002, 10.251, 15.673], [9.451, 5.279, 21.131], [3.617, 3.346, 15.572], [9.338, 9.06, 19.409], [9.147, 4.136, 17.395], [9.366, 9.511, 11.872], [4.125, 4.573, 19.406], [3.923, 9.527, 16.533], [0.641, 9.996, 19.395], [0.697, 4.898, 19.317], [0.684, 7.588, 16.948], [7.732, 4.138, 16.383], [3.661, 4.114, 12.638], [4.182, 6.832, 12.928], [8.49, 7.988, 13.908], [2.291, 3.738, 19.65], [5.673, 9.213, 17.379], [0.436, 7.539, 18.996], [9.972, 6.722, 15.692], [2.151, 4.429, 15.888], [0.792, 3.705, 15.228], [0.893, 8.943, 15.633], [7.463, 2.44, 15.973], [7.754, 5.009, 19.375], [1.674, 5.971, 16.916]]}, "structure_after_r2SCAN": {"cell_angstrom": [10.5, 10.5, 30.0], "elements": "Si Si O O O Si O Si Si O O Si O O Si O O O O O O Si O O Si Si Si Si O O O Si O O O O Si O Si O O O O O Si O O O Si O O Si O Si O O Si O O O Si O Si O O O O O Si O Si O Hf O Hf O O O O O O O O O Hf Hf Hf Hf O O O O O O O Hf Hf Hf O O O O O Hf Hf O O O O Hf O Hf O O O Hf O Hf Hf O Hf O O Hf O O O O Hf Hf Hf O Hf O O O O O Hf O Hf O O O O O O Mo O Mo O O Ta O O O Ta O O Ta Mo O O O Ta O O O Mo O O O O O", "tags": "110100111011100001001011010000100110001000000011011111000101111100111011111111111121212121222112112221222221222212122122121212212121112121111222111111111111111111111111111111", "positions_angstrom": [[9.364, 5.614, 11.471], [6.641, 9.259, 9.336], [6.332, 1.3, 5.079], [3.848, 5.814, 10.177], [5.314, 8.679, 8.286], [4.929, 1.329, 5.933], [3.867, 3.017, 10.156], [7.224, 5.195, 9.544], [0.348, 9.756, 12.38], [9.841, 3.925, 6.806], [5.962, 4.368, 10.038], [8.872, 6.431, 14.335], [1.613, 3.166, 11.276], [1.359, 10.039, 5.326], [8.41, 9.022, 7.273], [3.289, 8.158, 5.506], [5.456, 6.79, 6.302], [3.547, 10.39, 9.752], [3.045, 9.826, 7.518], [9.927, 9.384, 6.844], [2.057, 7.661, 10.17], [8.284, 3.799, 7.268], [10.494, 0.033, 13.825], [2.686, 0.279, 16.638], [10.483, 0.13, 5.971], [3.188, 5.549, 12.904], [7.74, 1.018, 5.853], [6.879, 6.454, 6.997], [4.402, 2.863, 6.013], [0.426, 1.409, 6.841], [1.428, -0.013, 11.45], [3.821, 6.833, 6.285], [3.861, 0.31, 5.242], [6.897, 8.492, 10.852], [7.877, 5.784, 10.898], [8.003, 7.577, 6.668], [0.567, 2.962, 7.232], [3.082, 6.84, 7.763], [3.16, 2.859, 11.58], [7.867, 2.301, 6.84], [8.279, 9.181, 8.865], [9.19, 0.723, 5.1], [6.716, 6.516, 8.616], [3.444, 5.372, 5.658], [4.472, 10.071, 8.292], [1.948, 3.514, 6.658], [1.049, 8.315, 12.671], [3.753, 9.305, 12.182], [2.856, 9.693, 5.888], [3.802, 8.573, 14.725], [6.005, 0.14, 9.627], [2.637, 6.428, 9.252], [3.45, 1.371, 12.092], [4.455, 8.307, 13.203], [8.104, 3.951, 8.859], [0.556, 2.949, 8.85], [3.469, 4.04, 6.608], [9.418, 5.565, 13.095], [7.447, 10.14, 6.635], [6.264, 4.356, 17.169], [4.443, 4.402, 9.624], [7.714, 5.352, 14.939], [0.831, 3.925, 10.071], [9.969, 4.289, 10.847], [3.98, 4.497, 8.113], [5.157, 0.792, 7.466], [1.493, 5.252, 9.372], [1.807, 5.906, 12.163], [3.094, -0.01, 11.254], [7.414, 4.981, 6.572], [1.184, 7.233, 11.467], [10.19, 6.902, 10.976], [6.052, 3.587, 19.218], [2.33, 4.98, 20.828], [7.554, 0.947, 20.522], [7.665, 7.623, 19.126], [9.212, 10.231, 20.64], [5.595, 1.88, 17.886], [7.777, 2.283, 19.058], [9.62, 8.799, 17.285], [3.341, 1.874, 18.986], [5.782, 2.277, 20.878], [2.34, 9.244, 24.706], [5.911, 7.516, 21.056], [2.338, 2.56, 23.18], [2.406, 8.765, 19.413], [5.838, 7.809, 23.186], [0.58, 6.133, 20.582], [4.088, 6.406, 22.7], [8.172, 10.222, 15.628], [9.34, 9.24, 24.711], [7.588, 8.928, 22.893], [2.338, 1.184, 24.653], [9.435, 7.625, 20.926], [10.483, 0.918, 16.454], [4.09, -0.105, 24.278], [4.155, 5.978, 20.615], [6.711, 0.464, 16.842], [2.339, 6.434, 24.656], [0.588, 8.927, 22.89], [0.591, 6.407, 22.699], [2.475, 8.274, 17.356], [0.588, 3.678, 22.888], [5.838, 2.561, 23.18], [7.59, -0.107, 24.279], [2.336, 3.992, 24.707], [7.587, 6.408, 22.7], [2.308, 2.348, 21.084], [4.087, 1.156, 22.696], [7.589, 5.144, 24.279], [0.591, 1.156, 22.695], [9.339, 2.56, 23.18], [9.323, 2.258, 21.071], [5.84, 3.989, 24.709], [5.883, 10.23, 20.684], [4.088, 5.144, 24.281], [7.59, 1.156, 22.696], [7.631, 6.187, 20.616], [0.589, 5.143, 24.278], [9.339, 6.431, 24.653], [0.587, 0.833, 20.606], [4.089, 3.678, 22.892], [2.292, 3.397, 17.436], [9.339, 7.81, 23.184], [2.226, 7.514, 20.991], [4.092, 8.93, 22.889], [9.339, 1.18, 24.649], [5.001, 0.464, 15.835], [2.34, 7.81, 23.183], [5.811, 8.701, 19.319], [0.59, -0.105, 24.276], [5.911, 5.002, 20.804], [4.072, 0.848, 20.552], [7.604, 10.12, 18.702], [5.838, 9.238, 24.714], [4.183, 7.369, 19.209], [9.339, 3.99, 24.707], [2.379, 10.268, 20.889], [3.752, 1.899, 16.93], [0.573, 2.226, 19.2], [9.397, 3.576, 19.428], [5.84, 1.178, 24.648], [7.589, 3.678, 22.89], [5.836, 6.429, 24.655], [6.034, 8.476, 13.409], [2.825, 5.535, 14.509], [7.206, 0.177, 12.663], [7.572, 9.072, 12.425], [4.051, 9.886, 19.02], [9.982, 10.109, 15.55], [9.399, 5.03, 20.934], [3.512, 3.119, 15.35], [9.277, 8.846, 19.22], [9.058, 3.926, 17.193], [9.354, 9.47, 11.827], [4.079, 4.356, 19.21], [3.879, 9.338, 16.396], [0.599, 9.779, 19.226], [0.636, 4.678, 19.112], [0.626, 7.396, 16.796], [7.652, 3.977, 16.17], [3.707, 4.06, 12.562], [4.235, 6.76, 12.803], [8.469, 7.912, 13.86], [2.234, 3.512, 19.432], [5.646, 9.023, 17.214], [0.353, 7.32, 18.832], [9.864, 6.544, 15.634], [2.135, 4.306, 15.685], [0.749, 3.677, 14.988], [0.824, 8.763, 15.492], [7.342, 2.288, 15.744], [7.707, 4.786, 19.187], [1.637, 5.797, 16.778]]}, "run_times": ["melt and quench of 2 cells with the learned potential PET-MAD, 64 runs (174 atoms): 3,138 to 5,772 s each on 4 vCPUs (AMD EPYC, Intel Xeon).", "r²SCAN relaxation, 128 runs (174 atoms): 139 to 947 s each on 16 vCPUs (AMD EPYC, Intel Xeon).", "HSE06 single point, 4 runs (174 atoms): 534 to 1,585 s each on 16 vCPUs (AMD EPYC, Intel Xeon)."]}